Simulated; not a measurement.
{"formula": "Ag2CoCl4", "space_group": "I-42m", "property": "electric field gradients and quadrupole couplings", "method": {"name": "r²SCAN+U+rVV10 (U = 2.3 eV on Co)", "program": "dft", "known_error": "In our tests on 74 crystals, none a known magnet or with a U, 83 quadrupole couplings lay typically 10% from the measured ones, but small ones can be far off, and in four salts with nearly degenerate d orbitals Fe's Mössbauer splittings were mostly 1.6 to 3 times too large."}, "notes": ["The gradients are for atoms at rest. Vzz is the tensor's principal value of largest size. A coupling is the size of eQVzz/h, for the isotope's tabulated quadrupole moment Q (Stone, IAEA, INDC(NDS)-0833, 2021).", "The gradients are those of the magnetic state, whose order, uneven filling of the orbitals or slight distortion can give a site a gradient or an asymmetry that the structure's symmetry forbids. Where it makes a site's atoms differ, the largest is given. An NQR line leaves out the hyperfine field of that order, which would split it.", "The remaining notes are on the crystal's structure and ground state.", "In our tests on five chlorides and bromides, the gap in r²SCAN with a U was up to 1.5 eV too narrow.", "r²SCAN+U+rVV10 can choose the wrong magnetic order, or give one to a crystal that really has none."], "caution": "The crystal's structure or ground state is in some doubt; see the notes after the results.", "values": {"sites": {"Ag": {"Vzz_1e21_V_per_m2": 6.06, "asymmetry": 0.0}, "Co": {"Vzz_1e21_V_per_m2": 8.78, "asymmetry": 0.0, "isotope": "59Co", "quadrupole_coupling_size_MHz": 89.2, "highest_NQR_line_MHz": 19.1}, "Cl": {"Vzz_1e21_V_per_m2": -7.15, "asymmetry": 0.3, "Vzz_axis": "at 86° to its shortest bond (to Co)", "isotope": "35Cl", "quadrupole_coupling_size_MHz": 14.1, "highest_NQR_line_MHz": 7.17}}}, "structure": {"cell": {"a": 6.568, "c": 7.856}, "sites": [["Ag", "4d", 0, 0.5, 0.25], ["Co", "2a", 0, 0, 0], ["Cl", "8i", 0.23, 0.23, 0.1061]], "relaxed_in": "r²SCAN+U+rVV10 (U = 2.3 eV on Co)", "starting_structure": "a calculated one, made by putting other elements into a structure from the Materials Project or the Crystallography Open Database and relaxing it with the learned potential PET-OMat"}, "ground_state": {"method": "r²SCAN+U+rVV10", "program": "dft", "energy_above_hull_meV_per_atom": 75, "magnetic_order": "ferromagnetic", "kind_of_order_is_decided_in_this_method": false}, "notes_on_the_results": {"notes": ["By Löwdin's projections, Cl's p orbital along the axis of Vzz holds 1.94 electrons, and the two across it 1.83 each on average. These counts move charge from anions to cations, so they compare only between sites with like neighbours, and to about 0.03 electron. In our tests an imbalance of under 0.2 electron followed the gradient poorly.", "The remaining notes are on the crystal's structure and ground state.", "The crystal's relaxation moved far from the starting structure.", "The magnetic order is undecided, since the lowest states are too close to rank with confidence.", "The gap depends on the order: in r²SCAN+U+rVV10 and on the same k-points, another state, with opposed spins and no net moment, has a gap that is 0.06 eV wider.", "The electrons with a U may settle in several states, and this is the lowest that a search found in this cell."]}, "run_times": {"this_property": ["r²SCAN+U+rVV10 single point with electric field gradients (7 atoms, 6×6×6 k-mesh, spin-polarised): 68 s on 4 vCPUs (Intel Xeon).", "r²SCAN+U+rVV10 single point (7 atoms, 6×6×6 k-mesh, spin-polarised): 66 s on 4 vCPUs (Intel Xeon).", "Together these used 8.9 vCPU-minutes."]}}